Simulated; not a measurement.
{"formula": "SrTi4(AsO4)6", "space_group": "R-3", "property": "electronic permittivity and Born charges", "method": {"name": "HSE06 perturbation theory, with the ions held, on the structure from r²SCAN", "program": "dft", "known_error": "In our tests of HSE06 on 19 crystals without moments, the electronic permittivity was typically 2% from the measured one, and at worst 35% too low."}, "notes": ["The indices and the reflectance, at normal incidence, hold well below the gap and above the vibrations, and the polarisability is by Clausius and Mossotti's relation. A single permittivity is a mean over directions, and the single index and the reflectance follow from the mean electronic permittivity. The principal indices are listed lowest first, and the birefringence is their spread.", "Tensors have x along a and y in the plane of a and b, and a Born tensor is that of the atom at its site's listed position, with a row for each direction of the field. An element's sites are numbered in the structure's order.", "The structure's stability wasn't tested in HSE06.", "The remaining notes are on the crystal's structure and ground state.", "In a wide-gap oxide of Ti, V, Nb, Ta, Mo or W, the gap in r²SCAN is typically 0 to 15% below the measured edge of absorption, by our tests."], "structure": {"cell": {"a": 8.558, "c": 23.295}, "sites": [["Sr", "3a", 0, 0, 0], ["Ti", "6c", 0, 0, 0.1465], ["Ti", "6c", 0, 0, 0.3551], ["As", "18f", 0.002, 0.2814, 0.748], ["O", "18f", 0.0138, 0.821, 0.1889], ["O", "18f", 0.0237, 0.1866, 0.0883], ["O", "18f", 0.087, 0.2161, 0.399], ["O", "18f", 0.0934, 0.2154, 0.6962]], "relaxed_in": "r²SCAN", "starting_structure": "a guess, made by putting other elements into another crystal's structure, and relaxing or resizing it with learned potentials"}, "values": {"electronic_permittivity": 3.45, "refractive_index": 1.86, "principal_refractive_indices": [1.856, 1.856, 1.86], "birefringence": 0.004, "reflectance_below_the_gap": 0.09, "electronic_polarisability_Å3_per_formula_unit": 52.8, "electronic_permittivity_tensor": [[3.44, 0, 0], [0, 3.44, 0], [0, 0, 3.46]], "born_charges_e": [{"site": "Sr", "mean": 2.67, "tensor": [[2.37, -0.08, 0], [0.08, 2.37, 0], [0, 0, 3.27]]}, {"site": "Ti1", "mean": 6.0, "tensor": [[5.73, -0.29, 0], [0.29, 5.73, 0], [0, 0, 6.54]]}, {"site": "Ti2", "mean": 5.89, "tensor": [[6.06, -1.14, 0], [1.14, 6.06, 0], [0, 0, 5.56]]}, {"site": "As", "mean": 4.37, "tensor": [[4.42, 0.24, 0.77], [-0.88, 4.48, -0.3], [0.72, 0.66, 4.21]]}, {"site": "O1", "mean": -2.21, "tensor": [[-1.49, 0.77, -0.87], [0.91, -2.52, 1.52], [-0.88, 1.27, -2.62]]}, {"site": "O2", "mean": -2.25, "tensor": [[-2.01, 1.09, -0.45], [1.05, -2.56, 0.76], [-0.63, 1.0, -2.18]]}, {"site": "O3", "mean": -2.29, "tensor": [[-1.4, 0.83, 0.44], [0.85, -3.75, -1.41], [0.54, -1.38, -1.72]]}, {"site": "O4", "mean": -2.03, "tensor": [[-1.49, 0.45, 0.46], [0.47, -2.33, -1.02], [0.5, -1.07, -2.26]]}]}, "ground_state": {"method": "r²SCAN", "program": "dft", "energy_above_hull_meV_per_atom": 0, "magnetic_order": "none"}, "run_times": {"this_property": ["HSE06 single point (35 atoms, 9 k-points): 31 s on 16 vCPUs (Intel Xeon).", "HSE06 DFPT permittivity and Born charges with their ground state (35 atoms, 9 k-points, further k-points of its own for the field's response): 2.4 min on 32 vCPUs (Intel Xeon).", "Together these used 86 vCPU-minutes."]}}